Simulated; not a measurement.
{"what": "One He atom of 25 eV hits bare W(100), along the normal, as an ion from a plasma would", "aimed_at": "point 11 of an evenly scattered sequence", "series": "Other records change one of the energy, the projectile, the angle, the aim and the surface.", "method": "Born–Oppenheimer dynamics on r²SCAN forces from plane-wave PAW DFT in VASP, at a cutoff of 400 eV, with the PAW files W_sv_GW and He_GW, one k-point off Γ, Gaussian smearing of 0.2 eV and no dipole correction. Our script moved the atoms by velocity Verlet, with a varying time step. The slab was relaxed in r²SCAN, to forces of 0.04 eV/Å, and starts at rest, with no thermal or zero-point motion. The He arrives as a neutral atom with 25 eV far from the surface, and stands for an ion that has been neutralised on its way in. The atoms at the slab's back are on weak springs, with friction and a mass of at least 16 daltons, so that they take up the shock as a deep solid would. Atoms over 3.6 Å to the side of the first contact have a weaker friction, which takes up what would have spread sideways, unless the projectile has touched them or they're off their sites. Spin-polarised states are tried as atoms come loose, but only for H and for those with two or more unpaired electrons when free, and not always for fast ones, which can be taken out from 1 Å beyond a bond's length. If a trial's state is lower, and the atom or group that gains the moment is loose, that gets the difference back as motion, having been pulled back by too high a state. Otherwise the difference is lost. Whatever comes clear of the slab is taken out of the cell, and its energy is corrected for the rest of its way by calculating it and the slab apart. The run ends 60 fs after the last atom had 1 eV or was on its way out, or at a limit of time or steps. It goes on for up to 510 fs after the hardest collision while a halogen, or a projectile heavier than He, is driven in and most of the energy is potential, since it may then rebound. If a bond has changed, an atom other than H is over 2 Å from its place, or the slab has gained or lost an atom, it's then relaxed with its back held, which is a sudden quench.", "surface": "The slab was cut from the bulk crystal, with 7 atomic layers. The lowest 2 are held at the bulk's places. The cell is narrower than the usual one, in which the electrons converged too slowly. That should matter little, since He of this energy hardly moves W. For this impact it was thickened by 1.6 Å of its crystal. The cell is W₆₄, over 80 Å², and 11.1 Å thick. Here only 8 atoms count as its back, and the rest are free. In r²SCAN its top layer relaxed into the c(2×2) zigzag, with its atoms 0.28 Å to either side of their ideal places.", "known_errors": "This is one trajectory, and no yield or mean. The first collision changes smoothly with the aim and the energy, but what leaves and what damage stays can change wholly with a shift of a few tenths of an Å, as a real surface's vibrations would bring. The surface is undamaged, where one under a plasma is soon disordered. The electrons stay in their ground state, so an ion's neutralisation energy and any heating of the electrons are left out. Along the part of its path that lies no more than 1 Å outside the slab, Lindhard and Scharff's formula puts the projectile's loss to them at 7.3 eV (29% of its energy), which is only a rough guide for so slow an atom. The usual cells' sizes and frictions were tested with the learned potential NEP89 and a ZBL repulsion, on 780 impacts of Ar at 25 to 75 eV on 13 surfaces, against cells of about 800 to 1,500 atoms, which for the amorphous ones were wider but no deeper. The projectile's fate was the same in 97%, and the energy that it kept differed by a mean 0.4% of the impact's. Where either cell lost an atom off its top, both lost as many in about 70%. The counts of broken bonds differed by 28% of their mean. In r²SCAN this method passed our check against measured scattering and trapping of noble gases on Pt and W, which doesn't test damage or sputtering. For Xe of 4 to 14 eV on Pt(111), the 89 of 96 trajectories that left at the measured angles lost a mean 47% of their energy, against 53% measured at 800 K (Rettner, Barker and Bethune, Phys. Rev. Lett. 67, 2183 (1991), read off a later replot). Their mean error was 11% of the loss, and 34% of its larger changes, of which 94% had the right sign. That met the mark that we had set beforehand. Of He atoms of 8, 15 and 25 eV on W(100), in a narrower cell of 64 atoms with the c(2×2) reconstruction, 0 of 32, 4 of 32, 9 of 32 weren't reflected, which a thin slab and a short run overstate, against 1%, 6%, 20% measured (van Gorkum and Kornelsen, Radiat. Eff. 52, 25 (1980)). That met the mark that we had set beforehand.", "depths": "Depths count down from the host's top, which is the highest atom of its own elements in the slab at rest, outside any loose molecule, and are negative above that. Bonds are judged by distance.", "first_atoms_near_the_line_of_flight_in_r²SCAN": [{"atom": "W", "depth_Å": 0.0, "off_the_line_by_Å": 1.21, "bonded_to": "9 W", "its_shortest_bond_Å": 2.49, "Bader_charge_e": -0.11}, {"atom": "W", "depth_Å": 0.0, "off_the_line_by_Å": 1.58, "bonded_to": "9 W", "its_shortest_bond_Å": 2.49, "Bader_charge_e": -0.11}, {"atom": "W", "depth_Å": 1.5, "off_the_line_by_Å": 1.47, "bonded_to": "13 W", "its_shortest_bond_Å": 2.49, "Bader_charge_e": 0.07}, {"atom": "W", "depth_Å": 1.5, "off_the_line_by_Å": 1.77, "bonded_to": "13 W", "its_shortest_bond_Å": 2.49, "Bader_charge_e": 0.07}], "outcome_in_r²SCAN": "The He hasn't left by the end, when it's 9.1 Å beneath the host's top, with 0.6 eV of kinetic energy. Once relaxed it lies 8.4 Å beneath the host's top, 1.85 Å from the nearest W. Nothing leaves within 341 fs. Once relaxed, the slab's remaining atoms are within 0.2 Å of their places, and no bond between them is broken or new.", "the_trajectory_in_r²SCAN": {"fs": 341, "steps": 375, "the_projectile's_greatest_depth_Å": 9.76, "its_closest_approaches_Å": {"W": 1.09}, "greatest_kinetic_energy_of_one_of_the_slab's_atoms_eV": {"W": {"in_the_trajectory": 1.94, "from_a_head-on_collision_of_two_free_atoms": 2.09}}, "where_the_energy_is_at_the_end_eV": {"the_motion_of_all_that_left": 0.0, "the_motion_of_all_that_stayed": 6.84, "potential_energy": 12.37, "taken_up_by_friction": 6.09, "lost_by_the_total's_error": -0.3}, "some_steps": {"columns": ["fs", "the projectile's depth, Å", "its kinetic energy, eV", "its nearest atom, Å", "the slab's kinetic energy, eV", "the potential energy, eV"], "rows": [[0.4, -3.27, 24.95, "W 3.49", 0.0, 0.05], [2.3, -2.62, 24.81, "W 2.89", 0.0, 0.19], [4.1, -1.97, 24.44, "W 2.31", 0.0, 0.56], [6.0, -1.32, 23.37, "W 1.79", 0.0, 1.63], [8.0, -0.68, 19.06, "W 1.39", 0.01, 5.94], [10.3, -0.05, 15.04, "W 1.35", 0.13, 9.85], [12.8, 0.56, 14.96, "W 1.37", 0.33, 9.72], [15.2, 1.19, 15.07, "W 1.41", 0.5, 9.45], [54.7, 8.28, 12.43, "W 1.49", 2.3, 10.28], [69.3, 7.34, 1.15, "W 1.09", 2.79, 21.23], [106.1, 9.18, 5.76, "W 1.62", 5.42, 13.68], [210.7, 8.88, 2.49, "W 1.55", 5.45, 14.36], [340.9, 9.05, 0.64, "W 1.66", 6.19, 12.37]]}}, "the_hardest_collision": {"about": "The step with the greatest force on the projectile, before anything had left. Its potential energy counts from the slab at rest and the projectile far away, and is a single point in each method on r²SCAN's structures. ", "fs": 69.3, "depth_Å": 7.34, "nearest_atom": "W", "distance_Å": 1.09, "r²SCAN_force_eV_per_Å": 64.0, "the_projectile's_kinetic_energy_eV": 1.15, "potential_energy_eV": {"r²SCAN": 21.23, "r²SCAN+rVV10": 21.2, "PBEsol": 20.34, "RPBE": 21.59}, "the_methods'_spread": "1.25 eV, which is 5% of the impact's energy"}, "afterwards": {"about": "The slab was relaxed in r²SCAN to forces of 0.04 eV/Å, which can leave a few tenths of an eV of strain. The lasting energy is that of this slab over the untouched slab's and the free projectile's. The other methods' are single points on r²SCAN's structures. One k-point couples the damage to its periodic images, so each method's value includes +0.07 eV, by which a shifted 2×2 mesh changes r²SCAN's on the same structures.", "lasting_energy_eV (negative is downhill)": {"r²SCAN": 5.82, "r²SCAN+rVV10": 5.8, "PBEsol": 5.59, "RPBE": 6.13}, "methods_on_its_sign": "they agree", "the_projectile's_place": "-6.52 2.31 -8.36"}, "starting_structure": {"about": "36 atoms at and beneath the first contact, relaxed in r²SCAN. All places are in Cartesian Å, with x and y from the aim, and z from the host's top. The line of flight crosses x = y = 0 at z = 2.00.", "cell": [[0.0, 8.942, 0.0], [-8.942, -4.471, 0.0], [0.0, 0.0, 25.1]], "atoms": ["W -0.88 0.83 0.00", "W 1.33 -0.85 0.00", "W -3.14 -0.85 0.00", "W 3.59 0.83 0.00", "W -0.88 -3.64 0.00", "W 1.33 3.62 0.00", "W -3.14 3.62 0.00", "W 3.60 -3.64 0.00", "W -0.89 -1.17 -1.50", "W 1.35 1.15 -1.50", "W -3.13 1.15 -1.50", "W -0.89 3.30 -1.50", "W 1.34 -3.32 -1.50", "W 3.58 -1.17 -1.50", "W -3.13 -3.32 -1.50", "W 3.59 3.31 -1.50", "W -0.88 1.09 -3.10", "W 1.35 -1.11 -3.10", "W -3.12 -1.11 -3.10", "W -0.88 -3.38 -3.10", "W 1.35 3.36 -3.10", "W 3.59 1.10 -3.10", "W -3.12 3.36 -3.10", "W 3.59 -3.37 -3.10", "W -0.88 -1.12 -4.66", "W 1.35 1.11 -4.66", "W -3.12 1.11 -4.66", "W -0.88 3.35 -4.66", "W 1.35 -3.36 -4.66", "W 3.59 -1.12 -4.66", "W -3.12 -3.36 -4.66", "W 3.59 3.35 -4.66", "W -0.88 1.11 -6.27", "W 1.36 -1.12 -6.27", "W -3.11 -1.12 -6.27", "W -0.88 -3.36 -6.27"]}, "run_times": ["r²SCAN relaxation in VASP, 3 runs (64 atoms): 2,251 to 3,655 s each on 32 vCPUs (AMD EPYC).", "single points of a free atom or molecule in VASP, in several spin states (r²SCAN) (1 atoms): 33 s on 16 vCPUs (AMD EPYC).", "a leg of a r²SCAN trajectory in VASP, 3 runs (65 atoms): 3,368 to 12,116 s each on 32 vCPUs (AMD EPYC).", "single points in VASP (r²SCAN, r²SCAN+rVV10, PBEsol, RPBE), 3 runs (64 to 65 atoms): 1,292 to 1,589 s each on 32 vCPUs (Intel Xeon).", "single points of a free atom or molecule in VASP, in several spin states (r²SCAN, r²SCAN+rVV10, PBEsol, RPBE) (1 atoms): 79 s on 16 vCPUs (AMD EPYC).", "r²SCAN relaxation in VASP, after an impact (65 atoms): 1,059 s on 32 vCPUs (AMD EPYC).", "single point in VASP (r²SCAN), 2 runs (64 to 65 atoms): 1,239 to 1,323 s each on 32 vCPUs (AMD EPYC, Intel Xeon).", "r²SCAN single point in VASP, with Bader's charges by critic2 (64 atoms): 726 s on 32 vCPUs (Intel Xeon)."]}